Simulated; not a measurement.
{"formula": "SrAgAs", "space_group": "P6_3/mmc", "property": "Seebeck coefficient against doping and temperature", "of": {"carriers": "holes"}, "method": {"name": "Boltzmann equation at a constant relaxation time, on HSE06's bands with spin–orbit coupling, as our own script fitted them to its levels and r²SCAN's", "program": "The DFT code and BoltzTraP2 26.3.1", "known_error": "In our tests on five undoped semimetals at 300 K, it had the wrong sign in two, and missed the measured coefficients by 8 to 79 μV/K, while it gave another, Fe₂VAl, a false gap of about 1 eV. In later tests with the DFT code on ScAs and WSi₂, whose bands overlap by over 1 eV, it had the right signs, and missed their small coefficients by up to 7 μV/K. In our tests on 16 doped crystals with gaps under 1 eV in r²SCAN, it missed 66 measured coefficients by 20 μV/K in the median, and nine in ten by under 70. Our checks add no k-points between the lines that a note describes, so a value can occasionally be off by several times what they show, above all where many bands cross near an edge, as in a supercell."}, "notes": ["The undoped values hang on the gap, and the coefficient above all on the assumption that electrons and holes have the same relaxation time. At 300 K they hold only for a perfect crystal, since a real one's defects can outnumber so few carriers.", "Each mass is that of one parabolic band with as many holes and the same conductivity or Seebeck coefficient. Those are of the holes alone, and count the undoped crystal's own among them.", "The values without an axis are for grains of all orientations side by side.", "While one sign of carrier conducts, the coefficient depends on how the relaxation time changes with energy, and not on its length. The second set of values has scattering in proportion to the density of states, which in doped crystals missed measurements by more, nearly always falling short, and sometimes had the wrong sign.", "Doping only moves the Fermi level in the static crystal's bands, which is crude at 10²¹ per cm³. Phonon drag and polarons are left out, and whether the crystal can be so doped or so heated isn't calculated."], "caution": "Some of these results are doubtful; see the notes after them.", "values": {"net_doping_per_cm3": [1e+18, 1e+19, 1e+20, 1e+21], "seebeck_coefficient_microvolt_per_K": {"300 K": [253, 128, 56, null], "600 K": [363, 232, 105, null], "900 K": [82, 288, 146, null]}, "seebeck_coefficient_with_scattering_by_density_of_states_microvolt_per_K": {"300 K": [161, 38, 24, null], "600 K": [133, 115, 49, null], "900 K": [-182, 110, 71, null]}, "seebeck_coefficient_by_axis_microvolt_per_K": {"a": {"300 K": [250, 126, 56, null], "600 K": [362, 232, 106, null], "900 K": [85, 288, 147, null]}, "c": {"300 K": [298, 147, 52, null], "600 K": [377, 241, 99, null], "900 K": [49, 285, 136, null]}}, "conductivity_over_relaxation_time_1e18_per_ohm_m_s": {"300 K": [0.19, 1.4, 11, null], "600 K": [0.15, 1.3, 11, null], "900 K": [0.33, 1.2, 11, null]}, "conductivity_over_relaxation_time_by_axis_1e18_per_ohm_m_s": {"a": {"300 K": [0.27, 1.9, 16, null], "600 K": [0.21, 1.8, 15, null], "900 K": [0.46, 1.7, 15, null]}, "c": {"300 K": [0.036, 0.34, 2.9, null], "600 K": [0.035, 0.32, 2.8, null], "900 K": [0.087, 0.31, 2.6, null]}}, "undoped_seebeck_coefficient_microvolt_per_K": {"300 K": -276, "600 K": -161, "900 K": -89}, "undoped_seebeck_coefficient_with_scattering_by_density_of_states_microvolt_per_K": {"300 K": -501, "600 K": -287, "900 K": -202}, "undoped_seebeck_coefficient_by_axis_microvolt_per_K": {"a": {"300 K": -268, "600 K": -158, "900 K": -86}, "c": {"300 K": -364, "600 K": -188, "900 K": -122}}, "undoped_conductivity_over_relaxation_time_1e18_per_ohm_m_s": {"300 K": 0.001, "600 K": 0.069, "900 K": 0.35}, "undoped_conductivity_over_relaxation_time_by_axis_1e18_per_ohm_m_s": {"a": {"300 K": 0.0014, "600 K": 0.094, "900 K": 0.48}, "c": {"300 K": 0.00023, "600 K": 0.017, "900 K": 0.096}}, "undoped_carriers_of_each_sign_per_cm3": {"300 K": 1400000000000000.0, "600 K": 1.2e+17, "900 K": 8.9e+17}, "fermi_level_below_the_valence_band_top_eV": {"300 K": [0.0, 0.08, 0.26, null], "600 K": [-0.09, 0.04, 0.24, null], "900 K": [-0.18, -0.03, 0.22, null]}, "conductivity_mass_in_electron_masses": {"300 K": [0.14, 0.2, 0.25, null], "600 K": [0.2, 0.22, 0.25, null], "900 K": [0.23, 0.24, 0.26, null]}, "seebeck_mass_in_electron_masses": {"300 K": [0.15, 0.23, 0.4, null], "600 K": [0.25, 0.29, 0.41, null], "900 K": [0.33, 0.35, 0.42, null]}, "highest_power_factor_over_relaxation_time_1e10_W_per_m_K2_s": {"300 K": 3.7, "600 K": 12, "900 K": 23}, "doping_at_that_power_factor_per_cm3": {"300 K": 6e+19, "600 K": 1e+20, "900 K": 2e+20}, "seebeck_coefficient_at_that_power_factor_microvolt_per_K": {"300 K": 75, "600 K": 102, "900 K": 118}, "with_a_coefficient_of_at_least_100_microvolt_per_K": {"highest_power_factor_over_relaxation_time_1e10_W_per_m_K2_s": {"300 K": 3.2}, "doping_at_that_power_factor_per_cm3": {"300 K": 3e+19}, "seebeck_coefficient_at_that_power_factor_microvolt_per_K": {"300 K": 100}}, "gap_of_these_bands_eV": 0.32}, "structure": {"cell": {"a": 4.537, "c": 8.379}, "sites": [["Sr", "2a", 0, 0, 0], ["Ag", "2c", "1/3", "2/3", 0.25], ["As", "2d", "1/3", "2/3", 0.75]], "relaxed_in": "r²SCAN", "starting_structure": "a measured one from the Crystallography Open Database"}, "ground_state": {"method": "r²SCAN", "program": "dft", "energy_above_hull_meV_per_atom": 0, "magnetic_order": "none"}, "notes_on_the_results": {"notes": ["The bands are r²SCAN's, corrected by a fit to HSE06's own levels at 45 k-points. Near the edges the fit misses a point that is left out of it by about 2 meV, on average.", "The bands have a gap of 0.32 eV, against a gap of 0.06 eV in r²SCAN with spin–orbit coupling. HSE06 was made self-consistent on a thin k-mesh, which can widen a narrow gap by about 0.05 eV.", "Within 0.3 eV of their top, the valence bands have maxima at Γ (one valley) and at Γ (one valley, 0.12 eV lower).", "The sums count the calculated bands' states within 1.2 eV of the band edges, with BoltzTraP2's limit on the Fermi function's argument (fd._FD_XMAX) set to 60. For the second set, our script finds the mean squared velocity at each energy in bins of 0.005 meV, on up to eight randomly shifted k-meshes.", "BoltzTraP2 interpolated the bands from 145 k-points that symmetry leaves distinct, and misses further points near the edges by about 8 meV. The crystal's lattice planes lie up to 8.4 Å apart, so each k-point near a band edge was put on a line of 20 across the zone, at right angles to those planes. As a check, the sums were repeated with lines of half as many, and with a Fourier series that is smoother from one line to the next, each time with other random shifts. That changes the given tables of Seebeck coefficients and conductivities by 2% or less, with a coefficient's size taken as at least 86 μV/K and at most 500.", "The undoped crystal's own electrons and holes change the coefficient by 10 μV/K or more up to 10¹⁸ per cm³ at 600 K and up to 10¹⁹ at 900 K, and the second set's often at heavier doping and lower temperature too. Those values hang on the gap, and on giving electrons and holes the same relaxation time.", "A null Seebeck coefficient at one doping is where the Fermi level would lie over 0.5 eV beyond the gap, which wasn't calculated.", "The highest power factor is sought among the dopings of 10¹⁷ to 10²¹ per cm³ that give the coefficient the carriers' own sign, and leave the Fermi level within 0.5 eV of the gap. At 300 K its coefficient is under 100 μV/K in size, so the carriers' own conduction of heat would leave a poor thermoelectric.", "The remaining notes are on the crystal's structure and ground state.", "Learned potentials relaxed some other structures of this formula and put them higher, and DFT didn't calculate them, so one may still be lower.", "In r²SCAN, a gap as narrow as this crystal's is often half the real one, or less."]}, "run_times": {"this_property": ["r²SCAN+SOC single point with band energies, 3 runs (6 atoms, 196 k-points): from 10 s (bands at 42 k-points) to 24 s (bands at 86 k-points) on 16 vCPUs, summing to 47 s.", "r²SCAN+SOC single point with band energies, 4 runs (6 atoms, 196 k-points): from 14 s (bands at 4 k-points) to 19 s (bands at 12 k-points) on 4 vCPUs (AMD EPYC), summing to 66 s.", "Gaussian-process model of a hybrid's correction to the bands, 3 runs: 1 to 2 s each on 4 vCPUs (Intel Xeon), summing to 4 s.", "HSE06+SOC single point with band energies, 2 runs (6 atoms, 32 k-points, light settings): 89 s (bands at 16 k-points) and 1.8 min (bands at 21 k-points) on 16 vCPUs (AMD EPYC).", "BoltzTraP2, band interpolation and Boltzmann transport, 3 runs (6 atoms, 6 bands): from 22 s to 27 s (both of those: 145 irreducible k-points) on 4 vCPUs (Intel Xeon), summing to 74 s.", "BoltzTraP2, band interpolation and search for valleys (6 atoms, 6 bands, 65 irreducible k-points): 11 s on 4 vCPUs (Intel Xeon).", "Together these used 75 vCPU-minutes."]}}